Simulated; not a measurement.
{"formula": "LaFeGa3", "space_group": "Pm-3m", "property": "magnetic moments under pressure", "method": {"name": "r²SCAN, from cells of slightly less and more volume with the shape and atoms relaxed, at 0 K", "program": "dft", "known_error": "In our tests of r²SCAN on three strongly magnetic metals, the net moment's fall with pressure was within 12% of the measured one in two of them, but three times too small in YFe₂, and in 29 crystals whose d ln m/d ln V was 1 or more, another meta-GGA found no magnetic order in half, and typically differed by a factor of two in the rest."}, "notes": ["The remaining notes are on the crystal's structure and ground state.", "r²SCAN puts the magnetic metals Cr, Fe and Co too low in energy beside many of their compounds, so one that has been made can seem unstable, most of all where that element is among its competing phases.", "r²SCAN can give a metal moments that are too large, or that the real one lacks, and can choose the wrong order."], "caution": "The crystal's structure or ground state is in some doubt; see the notes after the results.", "structure": {"cell": {"a": 4.617}, "sites": [["La", "1a", 0, 0, 0], ["Fe", "1b", 0.5, 0.5, 0.5], ["Ga", "3c", 0, 0.5, 0.5]], "relaxed_in": "r²SCAN", "starting_structure": "a calculated one from the Alexandria database"}, "values": {"log_moment_slope_with_log_volume": 2.29, "hydrostatic_bulk_modulus_GPa": 78.5}, "ground_state": {"method": "r²SCAN", "program": "dft", "energy_above_hull_meV_per_atom": 152, "magnetic_order": "antiferromagnetic"}, "notes_on_the_results": {"notes": ["With 2% less and more volume (steps of 0.02 in ln V), and the shape and atoms relaxed, in the same magnetic order, the pressure changes by +1.64 and −1.50 GPa, which is a bulk modulus of 78.5 GPa.", "The integral of the spin density's size, which is 0.49 μB per atom, changes by −4.76% when squeezed and by +4.41% when stretched, so d ln m/d ln V is 2.29.", "The remaining notes are on the crystal's structure and ground state.", "In its magnetic order, a distortion strains the crystal by up to 0.3%, which is averaged out in the structure that is given."]}, "run_times": {"this_property": ["r²SCAN relaxation in a fixed cell, 5 runs (10 atoms, 486 k-points, spin-polarised, 1 step): 12 to 19 s each on 16 vCPUs (Intel Xeon), summing to 83 s."]}}